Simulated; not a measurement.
{"formula": "SrCa2Cu2Si2", "space_group": "R-3m", "property": "band gap", "method": {"name": "HSE06, without phonons or spin–orbit coupling", "program": "dft", "known_error": "In our tests HSE06 closed several narrow gaps, of up to 0.3 eV, and an optical one of 0.75 eV. A zero can also be false where the real crystal has a lower symmetry."}, "caution": "Some of these results are doubtful; see the notes after them.", "values": {"band_gap_eV": 0.0}, "structure": {"cell": {"a": 4.312, "c": 30.235}, "sites": [["Sr", "3a", 0, 0, 0], ["Ca", "6c", 0, 0, 0.1242], ["Cu", "6c", 0, 0, 0.4058], ["Si", "6c", 0, 0, 0.2593]], "relaxed_in": "r²SCAN", "starting_structure": "a calculated one from the Alexandria database"}, "ground_state": {"method": "r²SCAN", "program": "dft", "energy_above_hull_meV_per_atom": 45, "band_gap_eV": 0.0, "magnetic_order": "ferromagnetic", "kind_of_order_is_decided_in_this_method": false}, "notes_on_the_results": {"notes": ["HSE06 loses the moments that r²SCAN has, so its result is for a state without any.", "The remaining notes are on the crystal's structure and ground state.", "The magnetic order is undecided, since no order with opposed spins was tried. DFT often gives a metal weak moments that the real one lacks, so this one's may not be real."]}, "run_times": {"this_property": ["HSE06 single point with band energies (7 atoms, 100 k-points, bands at 4 k-points, spin-polarised): 49 s on 16 vCPUs (AMD EPYC)."]}}